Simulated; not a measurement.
{"material": "amorphous Al₀.₆Si₀.₄O₁.₇ on 4H-SiC", "family": "amorphous insulators on GaN and silicon carbide", "design": {"channel": "4H-SiC", "host": "Al", "guest": "Si", "share": 0.4, "nitrogen": 0}, "what": "one periodic stack of amorphous Al₀.₆Si₀.₄O₁.₇ and 4H-SiC(0001), with two interfaces", "formula": "Al24C120H24O80Si136", "method": "Quenched from the melt with the learned potential PET-MAD, and partly relaxed in r²SCAN with the channel's inner planes held. The barriers use this stack's line-up, HSE06 edges for the channel, and dielectric-dependent PBE0 edges for the vibrating glass. The channel is two mirrored halves, whose backs are capped with hydrogen and face each other across a gap.", "check_against_measurements": {"summary": "Barriers for holes were compared with 18 photoemission values from three groups, mostly of simple oxides on GaN. A change of insulator within one group's values was 0.63 eV off, against 1.03 eV for predicting no change, but among the metal oxides alone it was hardly better than predicting no change. Barriers for electrons failed the same check (1.6 eV off, no better than no change), and oxynitrides, the interface's own dipole and the other properties are unchecked.", "properties": {"barrier for holes": {"bar": "missed, with an error in a change of 0.63 eV, where 0.5 was allowed and predicting no change gives 1.03", "least_change_taken_as_resolved": "0.65 eV"}}, "failed": {"barrier for electrons": "an error in a change of 1.63 eV, against a bar of 0.50 and 1.60 for predicting no change"}}, "caveats": ["The hybrid's gaps of these glasses can miss those of real films by about 2 eV either way. Silica's is 9.9 eV against a measured 8.9 (Afanas'ev and Stesmans, 2000), and MgO's barriers on GaN are 2.3 eV for holes and 0.1 for electrons, against a measured 1.2 and 2.8 (Supardan and colleagues, 2019)."], "caution": "Some of these results are doubtful; see the notes after them.", "against_photoemission": "This very pair wasn't compared. In the check's Al₂O₃ on 4H-SiC, the insulator's conduction edge over the channel's valence edge is 0.82 eV below one group's measured value, and the barrier for holes is 0.71 eV above one group's measured value. This design may miss by another amount.", "quench_ps": 14.1, "barriers_ev": {"electrons": 1.807, "holes": 3.194}, "r2scan_gap_at_one_k_point_ev": 2.873, "largest_force_left_ev_angstrom": 0.026, "structure_from_learned_potential": {"lattice_angstrom": [[9.228, 5.328, 0.0], [-9.228, 5.328, 0.0], [0.0, 0.0, 44.841]], "sites_fractional": [["Si", 0.0011, 0.5026, 0.6099], ["Si", 0.1667, 0.8399, 0.6104], ["Si", 0.9977, 0.9976, 0.6105], ["Si", 0.1658, 0.3363, 0.6101], ["Si", 0.3318, 0.6697, 0.6109], ["Si", 0.3316, 0.1673, 0.6104], ["Si", 0.4953, 0.4968, 0.6114], ["Si", 0.6687, 0.8375, 0.6128], ["Si", 0.5014, 0.0086, 0.6129], ["Si", 0.6677, 0.3363, 0.6107], ["Si", 0.8304, 0.6672, 0.6114], ["Si", 0.8361, 0.1681, 0.6098], ["C", 0.1666, 0.6708, 0.5968], ["C", 0.3354, 0.0044, 0.5966], ["C", 0.1647, 0.1681, 0.5974], ["C", 0.3329, 0.5017, 0.5971], ["C", 0.5002, 0.8377, 0.5993], ["C", 0.4992, 0.3336, 0.597], ["C", 0.6617, 0.6661, 0.5981], ["C", 0.8335, 0.9998, 0.5962], ["C", 0.669, 0.1707, 0.5973], ["C", 0.8338, 0.5016, 0.5973], ["C", 0.9963, 0.8325, 0.5966], ["C", 0.0017, 0.3364, 0.5963], ["Si", 0.1667, 0.6676, 0.5549], ["Si", 0.3342, 0.0009, 0.5549], ["Si", 0.1659, 0.1668, 0.5549], ["Si", 0.3336, 0.5004, 0.5548], ["Si", 0.5001, 0.8344, 0.5559], ["Si", 0.5, 0.3332, 0.5548], ["Si", 0.6656, 0.6668, 0.5555], ["Si", 0.8332, 0.9993, 0.5547], ["Si", 0.6667, 0.1672, 0.5551], ["Si", 0.8335, 0.5002, 0.555], ["Si", 0.9988, 0.8329, 0.5548], ["Si", 0.0004, 0.3337, 0.5545], ["C", 0.1667, 0.5, 0.5411], ["C", 0.3333, 0.8333, 0.5411], ["C", 0.1667, 1.0, 0.5411], ["C", 0.3333, 0.3333, 0.5411], ["C", 0.5, 0.6667, 0.5411], ["C", 0.5, 0.1667, 0.5411], ["C", 0.6667, 0.5, 0.5411], ["C", 0.8333, 0.8333, 0.5411], ["C", 0.6667, 1.0, 0.5411], ["C", 0.8333, 0.3333, 0.5411], ["C", 0.0, 0.6667, 0.5411], ["C", 0.0, 0.1667, 0.5411], ["Si", 0.1667, 0.5, 0.4988], ["Si", 0.3333, 0.8333, 0.4988], ["Si", 0.1667, 1.0, 0.4988], ["Si", 0.3333, 0.3333, 0.4988], ["Si", 0.5, 0.6667, 0.4988], ["Si", 0.5, 0.1667, 0.4988], ["Si", 0.6667, 0.5, 0.4988], ["Si", 0.8333, 0.8333, 0.4988], ["Si", 0.6667, 1.0, 0.4988], ["Si", 0.8333, 0.3333, 0.4988], ["Si", 0.0, 0.6667, 0.4988], ["Si", 0.0, 0.1667, 0.4988], ["C", 0.1667, 0.6667, 0.4848], ["C", 0.3333, 0.0, 0.4848], ["C", 0.1667, 0.1667, 0.4848], ["C", 0.3333, 0.5, 0.4848], ["C", 0.5, 0.8333, 0.4848], ["C", 0.5, 0.3333, 0.4848], ["C", 0.6667, 0.6667, 0.4848], ["C", 0.8333, 0.0, 0.4848], ["C", 0.6667, 0.1667, 0.4848], ["C", 0.8333, 0.5, 0.4848], ["C", 0.0, 0.8333, 0.4848], ["C", 0.0, 0.3333, 0.4848], ["Si", 0.1667, 0.6667, 0.4427], ["Si", 0.3333, 0.0, 0.4427], ["Si", 0.1667, 0.1667, 0.4427], ["Si", 0.3333, 0.5, 0.4427], ["Si", 0.5, 0.8333, 0.4427], ["Si", 0.5, 0.3333, 0.4427], ["Si", 0.6667, 0.6667, 0.4427], ["Si", 0.8333, 0.0, 0.4427], ["Si", 0.6667, 0.1667, 0.4427], ["Si", 0.8333, 0.5, 0.4427], ["Si", 0.0, 0.8333, 0.4427], ["Si", 0.0, 0.3333, 0.4427], ["C", 1.0, 0.5, 0.4288], ["C", 0.1667, 0.8333, 0.4288], ["C", 0.0, 0.0, 0.4288], ["C", 0.1667, 0.3333, 0.4288], ["C", 0.3333, 0.6667, 0.4288], ["C", 0.3333, 0.1667, 0.4288], ["C", 0.5, 0.5, 0.4288], ["C", 0.6667, 0.8333, 0.4288], ["C", 0.5, 1.0, 0.4288], ["C", 0.6667, 0.3333, 0.4288], ["C", 0.8333, 0.6667, 0.4288], ["C", 0.8333, 0.1667, 0.4288], ["Si", 1.0, 0.5, 0.3865], ["Si", 0.1667, 0.8333, 0.3865], ["Si", 0.0, 0.0, 0.3865], ["Si", 0.1667, 0.3333, 0.3865], ["Si", 0.3333, 0.6667, 0.3865], ["Si", 0.3333, 0.1667, 0.3865], ["Si", 0.5, 0.5, 0.3865], ["Si", 0.6667, 0.8333, 0.3865], ["Si", 0.5, 1.0, 0.3865], ["Si", 0.6667, 0.3333, 0.3865], ["Si", 0.8333, 0.6667, 0.3865], ["Si", 0.8333, 0.1667, 0.3865], ["C", 0.1667, 0.6667, 0.3725], ["C", 0.3333, 0.0, 0.3725], ["C", 0.1667, 0.1667, 0.3725], ["C", 0.3333, 0.5, 0.3725], ["C", 0.5, 0.8333, 0.3725], ["C", 0.5, 0.3333, 0.3725], ["C", 0.6667, 0.6667, 0.3725], ["C", 0.8333, 0.0, 0.3725], ["C", 0.6667, 0.1667, 0.3725], ["C", 0.8333, 0.5, 0.3725], ["C", 0.0, 0.8333, 0.3725], ["C", 0.0, 0.3333, 0.3725], ["H", 0.1667, 0.6667, 0.3486], ["H", 0.3333, 0.0, 0.3486], ["H", 0.1667, 0.1667, 0.3486], ["H", 0.3333, 0.5, 0.3486], ["H", 0.5, 0.8333, 0.3486], ["H", 0.5, 0.3333, 0.3486], ["H", 0.6667, 0.6667, 0.3486], ["H", 0.8333, 0.0, 0.3486], ["H", 0.6667, 0.1667, 0.3486], ["H", 0.8333, 0.5, 0.3486], ["H", 0.0, 0.8333, 0.3486], ["H", 0.0, 0.3333, 0.3486], ["Si", 0.0046, 0.5111, 0.9974], ["Si", 0.1653, 0.8396, 0.9993], ["Si", 0.9951, 0.9982, 0.0014], ["Si", 0.1688, 0.3374, 0.9993], ["Si", 0.3393, 0.6726, 0.9995], ["Si", 0.3345, 0.1723, 0.9996], ["Si", 0.4979, 0.4997, 0.0021], ["Si", 0.665, 0.8362, 0.0016], ["Si", 0.499, 0.001, 0.9994], ["Si", 0.6681, 0.3362, 0.9998], ["Si", 0.8292, 0.6652, 0.0009], ["Si", 0.8348, 0.1684, 0.0], ["C", 0.1709, 0.6739, 0.0129], ["C", 0.3332, 0.005, 0.0131], ["C", 0.1639, 0.167, 0.0132], ["C", 0.3327, 0.5022, 0.0142], ["C", 0.5013, 0.8372, 0.015], ["C", 0.5001, 0.3346, 0.0149], ["C", 0.6632, 0.6677, 0.0145], ["C", 0.8331, 0.002, 0.0152], ["C", 0.6675, 0.1683, 0.013], ["C", 0.8358, 0.502, 0.0141], ["C", 0.997, 0.8337, 0.0142], ["C", 0.0019, 0.3392, 0.0117], ["Si", 0.1673, 0.6681, 0.0554], ["Si", 0.3334, 0.0009, 0.0557], ["Si", 0.1661, 0.1666, 0.056], ["Si", 0.333, 0.5005, 0.0563], ["Si", 0.5, 0.834, 0.0565], ["Si", 0.5, 0.3332, 0.0565], ["Si", 0.6657, 0.6665, 0.0566], ["Si", 0.8333, 0.0004, 0.0568], ["Si", 0.6668, 0.1669, 0.0557], ["Si", 0.8342, 0.5002, 0.0559], ["Si", 0.9996, 0.8332, 0.0564], ["Si", 0.0004, 0.3349, 0.0553], ["C", 0.1667, 0.5, 0.0701], ["C", 0.3333, 0.8333, 0.0701], ["C", 0.1667, 1.0, 0.0701], ["C", 0.3333, 0.3333, 0.0701], ["C", 0.5, 0.6667, 0.0701], ["C", 0.5, 0.1667, 0.0701], ["C", 0.6667, 0.5, 0.0701], ["C", 0.8333, 0.8333, 0.0701], ["C", 0.6667, 1.0, 0.0701], ["C", 0.8333, 0.3333, 0.0701], ["C", 0.0, 0.6667, 0.0701], ["C", 0.0, 0.1667, 0.0701], ["Si", 0.1667, 0.5, 0.1123], ["Si", 0.3333, 0.8333, 0.1123], ["Si", 0.1667, 1.0, 0.1123], ["Si", 0.3333, 0.3333, 0.1123], ["Si", 0.5, 0.6667, 0.1123], ["Si", 0.5, 0.1667, 0.1123], ["Si", 0.6667, 0.5, 0.1123], ["Si", 0.8333, 0.8333, 0.1123], ["Si", 0.6667, 1.0, 0.1123], ["Si", 0.8333, 0.3333, 0.1123], ["Si", 0.0, 0.6667, 0.1123], ["Si", 0.0, 0.1667, 0.1123], ["C", 0.1667, 0.6667, 0.1264], ["C", 0.3333, 0.0, 0.1264], ["C", 0.1667, 0.1667, 0.1264], ["C", 0.3333, 0.5, 0.1264], ["C", 0.5, 0.8333, 0.1264], ["C", 0.5, 0.3333, 0.1264], ["C", 0.6667, 0.6667, 0.1264], ["C", 0.8333, 0.0, 0.1264], ["C", 0.6667, 0.1667, 0.1264], ["C", 0.8333, 0.5, 0.1264], ["C", 0.0, 0.8333, 0.1264], ["C", 0.0, 0.3333, 0.1264], ["Si", 0.1667, 0.6667, 0.1685], ["Si", 0.3333, 0.0, 0.1685], ["Si", 0.1667, 0.1667, 0.1685], ["Si", 0.3333, 0.5, 0.1685], ["Si", 0.5, 0.8333, 0.1685], ["Si", 0.5, 0.3333, 0.1685], ["Si", 0.6667, 0.6667, 0.1685], ["Si", 0.8333, 0.0, 0.1685], ["Si", 0.6667, 0.1667, 0.1685], ["Si", 0.8333, 0.5, 0.1685], ["Si", 0.0, 0.8333, 0.1685], ["Si", 0.0, 0.3333, 0.1685], ["C", 1.0, 0.5, 0.1824], ["C", 0.1667, 0.8333, 0.1824], ["C", 0.0, 0.0, 0.1824], ["C", 0.1667, 0.3333, 0.1824], ["C", 0.3333, 0.6667, 0.1824], ["C", 0.3333, 0.1667, 0.1824], ["C", 0.5, 0.5, 0.1824], ["C", 0.6667, 0.8333, 0.1824], ["C", 0.5, 1.0, 0.1824], ["C", 0.6667, 0.3333, 0.1824], ["C", 0.8333, 0.6667, 0.1824], ["C", 0.8333, 0.1667, 0.1824], ["Si", 1.0, 0.5, 0.2246], ["Si", 0.1667, 0.8333, 0.2246], ["Si", 0.0, 0.0, 0.2246], ["Si", 0.1667, 0.3333, 0.2246], ["Si", 0.3333, 0.6667, 0.2246], ["Si", 0.3333, 0.1667, 0.2246], ["Si", 0.5, 0.5, 0.2246], ["Si", 0.6667, 0.8333, 0.2246], ["Si", 0.5, 1.0, 0.2246], ["Si", 0.6667, 0.3333, 0.2246], ["Si", 0.8333, 0.6667, 0.2246], ["Si", 0.8333, 0.1667, 0.2246], ["C", 0.1667, 0.6667, 0.2387], ["C", 0.3333, 0.0, 0.2387], ["C", 0.1667, 0.1667, 0.2387], ["C", 0.3333, 0.5, 0.2387], ["C", 0.5, 0.8333, 0.2387], ["C", 0.5, 0.3333, 0.2387], ["C", 0.6667, 0.6667, 0.2387], ["C", 0.8333, 0.0, 0.2387], ["C", 0.6667, 0.1667, 0.2387], ["C", 0.8333, 0.5, 0.2387], ["C", 0.0, 0.8333, 0.2387], ["C", 0.0, 0.3333, 0.2387], ["H", 0.1667, 0.6667, 0.2625], ["H", 0.3333, 0.0, 0.2625], ["H", 0.1667, 0.1667, 0.2625], ["H", 0.3333, 0.5, 0.2625], ["H", 0.5, 0.8333, 0.2625], ["H", 0.5, 0.3333, 0.2625], ["H", 0.6667, 0.6667, 0.2625], ["H", 0.8333, 0.0, 0.2625], ["H", 0.6667, 0.1667, 0.2625], ["H", 0.8333, 0.5, 0.2625], ["H", 0.0, 0.8333, 0.2625], ["H", 0.0, 0.3333, 0.2625], ["O", 0.1982, 0.3454, 0.9628], ["Al", 0.4214, 0.8361, 0.9407], ["O", 0.4976, 0.2318, 0.6983], ["O", 0.1625, 0.5158, 0.6968], ["O", 0.485, 0.4684, 0.6491], ["O", 0.1091, 0.7545, 0.8115], ["O", 0.4881, 0.7438, 0.8235], ["O", 0.6805, 0.8556, 0.9647], ["O", 0.7906, 0.2183, 0.8846], ["O", 0.7428, 0.5368, 0.8111], ["O", 0.5938, 0.0158, 0.8034], ["O", 0.3566, 0.3672, 0.9134], ["Si", 0.8831, 0.3851, 0.8753], ["Al", 0.6659, 0.4993, 0.9483], ["Si", 0.1513, 0.033, 0.8754], ["O", 0.4505, 0.9389, 0.8512], ["O", 0.2269, 0.9281, 0.8699], ["O", 0.5156, 0.431, 0.8487], ["Al", 0.3055, 0.3542, 0.7426], ["Al", 0.4986, 0.8361, 0.7442], ["O", 0.0232, 0.4985, 0.7671], ["Al", 0.1696, 0.9973, 0.669], ["O", 0.3147, 0.1704, 0.6474], ["Si", 0.3121, 0.5627, 0.7156], ["O", 0.4889, 0.987, 0.9636], ["O", 0.8065, 0.655, 0.9653], ["Al", 0.3432, 0.8479, 0.8851], ["Si", 0.109, 0.182, 0.7862], ["Al", 0.6611, 0.5094, 0.6647], ["O", 0.891, 0.2407, 0.7428], ["Si", 0.7787, 0.1291, 0.7189], ["O", 0.7697, 0.4375, 0.8624], ["Al", 0.1363, 0.9098, 0.7899], ["O", 0.2985, 0.5114, 0.751], ["O", 0.2344, 0.6998, 0.8589], ["O", 0.5046, 0.1147, 0.7523], ["O", 0.7971, 0.3005, 0.7937], ["O", 0.0183, 0.5356, 0.9617], ["O", 0.9696, 0.9091, 0.7303], ["Si", 0.5283, 0.2529, 0.7338], ["O", 0.6569, 0.5358, 0.7021], ["O", 0.1687, 0.8663, 0.6452], ["O", 0.1669, 0.8961, 0.7003], ["O", 0.5727, 0.7552, 0.7671], ["Al", 0.0699, 0.645, 0.93], ["O", 0.9954, 0.9582, 0.8587], ["O", 0.7335, 0.2095, 0.6952], ["O", 0.517, 0.9159, 0.9056], ["O", 0.1807, 0.3621, 0.649], ["O", 0.2701, 0.293, 0.797], ["Al", 0.0627, 0.9107, 0.9377], ["Al", 0.8212, 0.8558, 0.8455], ["O", 0.1307, 0.2023, 0.7484], ["Al", 0.3498, 0.3685, 0.8747], ["O", 0.4251, 0.7278, 0.7122], ["O", 0.78, 0.678, 0.8624], ["Al", 0.3981, 0.6448, 0.7906], ["Al", 0.8413, 0.6121, 0.8956], ["O", 0.1207, 0.8079, 0.7576], ["O", 0.0183, 0.4947, 0.6465], ["O", 0.4915, 0.4793, 0.9639], ["Si", 0.6641, 0.6919, 0.7839], ["Si", 0.9347, 0.3272, 0.7745], ["O", 0.1389, 0.0428, 0.9112], ["Al", 0.1531, 0.6648, 0.7813], ["O", 0.8853, 0.0767, 0.7001], ["Al", 0.7135, 0.3965, 0.7872], ["O", 0.983, 0.7475, 0.9171], ["Al", 0.4937, 0.0949, 0.7913], ["Al", 0.595, 0.1868, 0.6726], ["O", 0.769, 0.7997, 0.809], ["Al", 0.8459, 0.0144, 0.6623], ["Si", 0.8209, 0.9947, 0.9494], ["O", 0.3428, 0.7627, 0.77], ["O", 0.6934, 0.8592, 0.6486], ["Si", 0.7601, 0.5658, 0.7299], ["O", 0.332, 0.197, 0.963], ["O", 0.0589, 0.0171, 0.7928], ["O", 0.8418, 0.1444, 0.9637], ["O", 0.3397, 0.4273, 0.7037], ["O", 0.1494, 0.8524, 0.9633], ["O", 0.8513, 0.1639, 0.6454], ["O", 0.4374, 0.3176, 0.7486], ["Al", 0.3079, 0.3114, 0.6713], ["O", 0.8081, 0.9887, 0.9145], ["O", 0.6614, 0.347, 0.6484], ["Si", 0.1899, 0.5377, 0.8457], ["O", 0.2588, 0.1913, 0.8619], ["O", 0.7438, 0.649, 0.7583], ["O", 0.5099, 0.0397, 0.6484], ["O", 0.8096, 0.6484, 0.6471], ["O", 0.7003, 0.398, 0.7452], ["O", 0.5082, 0.5435, 0.7946], ["Si", 0.1624, 0.5088, 0.6613], ["Si", 0.5647, 0.9105, 0.8312], ["O", 0.3078, 0.6448, 0.6472], ["O", 0.6479, 0.9872, 0.7317], ["O", 0.998, 0.9972, 0.648], ["O", 0.9487, 0.5138, 0.9014], ["O", 0.0157, 0.4277, 0.8523], ["O", 0.3146, 0.9993, 0.8056], ["O", 0.2183, 0.5642, 0.8094], ["O", 0.9671, 0.9804, 0.9623], ["O", 0.7051, 0.9431, 0.8546], ["O", 0.1752, 0.1497, 0.6912], ["Al", 0.038, 0.0831, 0.7184], ["O", 0.3651, 0.6846, 0.9639], ["Si", 0.0492, 0.8155, 0.7255], ["Si", 0.3351, 0.3399, 0.9478], ["Al", 0.261, 0.8632, 0.8353], ["O", 0.9261, 0.6459, 0.7192], ["O", 0.6749, 0.5208, 0.9113], ["O", 0.0064, 0.2473, 0.7938], ["Si", 0.6953, 0.5182, 0.8454], ["Al", 0.4435, 0.3682, 0.8103], ["O", 0.5374, 0.2757, 0.8013], ["Al", 0.7029, 0.0297, 0.8906], ["O", 0.2549, 0.7598, 0.919], ["O", 0.6629, 0.3485, 0.9641], ["O", 0.2814, 0.4737, 0.8608]]}, "structure_after_r2scan": {"lattice_angstrom": [[9.228, 5.328, 0.0], [-9.228, 5.328, 0.0], [0.0, 0.0, 44.841]], "sites_fractional": [["Si", 0.001, 0.4998, 0.6102], ["Si", 0.1664, 0.8363, 0.6104], ["Si", 0.9982, 0.9952, 0.6103], ["Si", 0.1657, 0.3338, 0.6098], ["Si", 0.3312, 0.6666, 0.611], ["Si", 0.3317, 0.1641, 0.6104], ["Si", 0.4959, 0.4944, 0.6115], ["Si", 0.6682, 0.8344, 0.6126], ["Si", 0.501, 0.0049, 0.6128], ["Si", 0.6673, 0.3325, 0.6109], ["Si", 0.83, 0.6642, 0.6117], ["Si", 0.8359, 0.1653, 0.6101], ["C", 0.1663, 0.668, 0.5969], ["C", 0.335, 0.0014, 0.5966], ["C", 0.1651, 0.1662, 0.5974], ["C", 0.3333, 0.4995, 0.5972], ["C", 0.4996, 0.8346, 0.5993], ["C", 0.4994, 0.3311, 0.5971], ["C", 0.6621, 0.6641, 0.5981], ["C", 0.8336, 0.9978, 0.5962], ["C", 0.6689, 0.1678, 0.5974], ["C", 0.8337, 0.4988, 0.5976], ["C", 0.9963, 0.8297, 0.5967], ["C", 0.0011, 0.3337, 0.5964], ["Si", 0.1666, 0.6672, 0.555], ["Si", 0.3342, 0.0005, 0.555], ["Si", 0.166, 0.1665, 0.5549], ["Si", 0.3338, 0.5001, 0.5549], ["Si", 0.4999, 0.8337, 0.556], ["Si", 0.5, 0.3327, 0.555], ["Si", 0.6655, 0.6663, 0.5556], ["Si", 0.8333, 0.999, 0.5548], ["Si", 0.6668, 0.1669, 0.5552], ["Si", 0.8336, 0.4997, 0.5551], ["Si", 0.9985, 0.8322, 0.5549], ["Si", 0.0002, 0.3332, 0.5546], ["C", 0.1667, 0.5, 0.5411], ["C", 0.3333, 0.8333, 0.5411], ["C", 0.1667, 1.0, 0.5411], ["C", 0.3333, 0.3333, 0.5411], ["C", 0.5, 0.6667, 0.5411], ["C", 0.5, 0.1667, 0.5411], ["C", 0.6667, 0.5, 0.5411], ["C", 0.8333, 0.8333, 0.5411], ["C", 0.6667, 1.0, 0.5411], ["C", 0.8333, 0.3333, 0.5411], ["C", 0.0, 0.6667, 0.5411], ["C", 0.0, 0.1667, 0.5411], ["Si", 0.1667, 0.5, 0.4988], ["Si", 0.3333, 0.8333, 0.4988], ["Si", 0.1667, 1.0, 0.4988], ["Si", 0.3333, 0.3333, 0.4988], ["Si", 0.5, 0.6667, 0.4988], ["Si", 0.5, 0.1667, 0.4988], ["Si", 0.6667, 0.5, 0.4988], ["Si", 0.8333, 0.8333, 0.4988], ["Si", 0.6667, 1.0, 0.4988], ["Si", 0.8333, 0.3333, 0.4988], ["Si", 0.0, 0.6667, 0.4988], ["Si", 0.0, 0.1667, 0.4988], ["C", 0.1667, 0.6667, 0.4848], ["C", 0.3333, 0.0, 0.4848], ["C", 0.1667, 0.1667, 0.4848], ["C", 0.3333, 0.5, 0.4848], ["C", 0.5, 0.8333, 0.4848], ["C", 0.5, 0.3333, 0.4848], ["C", 0.6667, 0.6667, 0.4848], ["C", 0.8333, 0.0, 0.4848], ["C", 0.6667, 0.1667, 0.4848], ["C", 0.8333, 0.5, 0.4848], ["C", 0.0, 0.8333, 0.4848], ["C", 0.0, 0.3333, 0.4848], ["Si", 0.1667, 0.6667, 0.4427], ["Si", 0.3333, 0.0, 0.4427], ["Si", 0.1667, 0.1667, 0.4427], ["Si", 0.3333, 0.5, 0.4427], ["Si", 0.5, 0.8333, 0.4427], ["Si", 0.5, 0.3333, 0.4427], ["Si", 0.6667, 0.6667, 0.4427], ["Si", 0.8333, 0.0, 0.4427], ["Si", 0.6667, 0.1667, 0.4427], ["Si", 0.8333, 0.5, 0.4427], ["Si", 0.0, 0.8333, 0.4427], ["Si", 0.0, 0.3333, 0.4427], ["C", 1.0, 0.5, 0.4288], ["C", 0.1667, 0.8333, 0.4288], ["C", 0.0, 0.0, 0.4288], ["C", 0.1667, 0.3333, 0.4288], ["C", 0.3333, 0.6667, 0.4288], ["C", 0.3333, 0.1667, 0.4288], ["C", 0.5, 0.5, 0.4288], ["C", 0.6667, 0.8333, 0.4288], ["C", 0.5, 1.0, 0.4288], ["C", 0.6667, 0.3333, 0.4288], ["C", 0.8333, 0.6667, 0.4288], ["C", 0.8333, 0.1667, 0.4288], ["Si", 1.0, 0.5, 0.3865], ["Si", 0.1667, 0.8333, 0.3865], ["Si", 0.0, 0.0, 0.3865], ["Si", 0.1667, 0.3333, 0.3865], ["Si", 0.3333, 0.6667, 0.3865], ["Si", 0.3333, 0.1667, 0.3865], ["Si", 0.5, 0.5, 0.3865], ["Si", 0.6667, 0.8333, 0.3865], ["Si", 0.5, 1.0, 0.3865], ["Si", 0.6667, 0.3333, 0.3865], ["Si", 0.8333, 0.6667, 0.3865], ["Si", 0.8333, 0.1667, 0.3865], ["C", 0.1667, 0.6667, 0.3725], ["C", 0.3333, 0.0, 0.3725], ["C", 0.1667, 0.1667, 0.3725], ["C", 0.3333, 0.5, 0.3725], ["C", 0.5, 0.8333, 0.3725], ["C", 0.5, 0.3333, 0.3725], ["C", 0.6667, 0.6667, 0.3725], ["C", 0.8333, 0.0, 0.3725], ["C", 0.6667, 0.1667, 0.3725], ["C", 0.8333, 0.5, 0.3725], ["C", 0.0, 0.8333, 0.3725], ["C", 0.0, 0.3333, 0.3725], ["H", 0.1667, 0.6667, 0.3486], ["H", 0.3333, 0.0, 0.3486], ["H", 0.1667, 0.1667, 0.3486], ["H", 0.3333, 0.5, 0.3486], ["H", 0.5, 0.8333, 0.3486], ["H", 0.5, 0.3333, 0.3486], ["H", 0.6667, 0.6667, 0.3486], ["H", 0.8333, 0.0, 0.3486], ["H", 0.6667, 0.1667, 0.3486], ["H", 0.8333, 0.5, 0.3486], ["H", 0.0, 0.8333, 0.3486], ["H", 0.0, 0.3333, 0.3486], ["Si", 0.0042, 0.5075, 0.9979], ["Si", 0.1648, 0.836, 0.9996], ["Si", 0.996, 0.996, 0.0016], ["Si", 0.1691, 0.335, 0.9993], ["Si", 0.3389, 0.6699, 0.9998], ["Si", 0.3344, 0.1694, 1.0], ["Si", 0.4978, 0.4977, 0.0021], ["Si", 0.665, 0.8344, 0.0017], ["Si", 0.4981, 0.9983, 0.9992], ["Si", 0.6681, 0.3342, 1.0], ["Si", 0.8291, 0.6635, 0.0009], ["Si", 0.8349, 0.1659, 0.9999], ["C", 0.1705, 0.6711, 0.0132], ["C", 0.3328, 0.0023, 0.0132], ["C", 0.164, 0.165, 0.0134], ["C", 0.3327, 0.5, 0.0143], ["C", 0.5012, 0.8354, 0.015], ["C", 0.5001, 0.3328, 0.015], ["C", 0.6632, 0.6662, 0.0144], ["C", 0.8337, 0.0001, 0.0152], ["C", 0.6673, 0.166, 0.0127], ["C", 0.8357, 0.5004, 0.0142], ["C", 0.9971, 0.8316, 0.0143], ["C", 0.0017, 0.3363, 0.0118], ["Si", 0.1674, 0.6677, 0.0555], ["Si", 0.3333, 0.0005, 0.0557], ["Si", 0.1659, 0.1661, 0.056], ["Si", 0.3331, 0.5001, 0.0562], ["Si", 0.5, 0.8337, 0.0564], ["Si", 0.5, 0.3329, 0.0565], ["Si", 0.6655, 0.6662, 0.0565], ["Si", 0.8334, 0.0, 0.0567], ["Si", 0.6668, 0.1664, 0.0555], ["Si", 0.8342, 0.5, 0.0559], ["Si", 0.9994, 0.8327, 0.0563], ["Si", 0.0004, 0.3342, 0.0552], ["C", 0.1667, 0.5, 0.0701], ["C", 0.3333, 0.8333, 0.0701], ["C", 0.1667, 1.0, 0.0701], ["C", 0.3333, 0.3333, 0.0701], ["C", 0.5, 0.6667, 0.0701], ["C", 0.5, 0.1667, 0.0701], ["C", 0.6667, 0.5, 0.0701], ["C", 0.8333, 0.8333, 0.0701], ["C", 0.6667, 1.0, 0.0701], ["C", 0.8333, 0.3333, 0.0701], ["C", 0.0, 0.6667, 0.0701], ["C", 0.0, 0.1667, 0.0701], ["Si", 0.1667, 0.5, 0.1123], ["Si", 0.3333, 0.8333, 0.1123], ["Si", 0.1667, 1.0, 0.1123], ["Si", 0.3333, 0.3333, 0.1123], ["Si", 0.5, 0.6667, 0.1123], ["Si", 0.5, 0.1667, 0.1123], ["Si", 0.6667, 0.5, 0.1123], ["Si", 0.8333, 0.8333, 0.1123], ["Si", 0.6667, 1.0, 0.1123], ["Si", 0.8333, 0.3333, 0.1123], ["Si", 0.0, 0.6667, 0.1123], ["Si", 0.0, 0.1667, 0.1123], ["C", 0.1667, 0.6667, 0.1264], ["C", 0.3333, 0.0, 0.1264], ["C", 0.1667, 0.1667, 0.1264], ["C", 0.3333, 0.5, 0.1264], ["C", 0.5, 0.8333, 0.1264], ["C", 0.5, 0.3333, 0.1264], ["C", 0.6667, 0.6667, 0.1264], ["C", 0.8333, 0.0, 0.1264], ["C", 0.6667, 0.1667, 0.1264], ["C", 0.8333, 0.5, 0.1264], ["C", 0.0, 0.8333, 0.1264], ["C", 0.0, 0.3333, 0.1264], ["Si", 0.1667, 0.6667, 0.1685], ["Si", 0.3333, 0.0, 0.1685], ["Si", 0.1667, 0.1667, 0.1685], ["Si", 0.3333, 0.5, 0.1685], ["Si", 0.5, 0.8333, 0.1685], ["Si", 0.5, 0.3333, 0.1685], ["Si", 0.6667, 0.6667, 0.1685], ["Si", 0.8333, 0.0, 0.1685], ["Si", 0.6667, 0.1667, 0.1685], ["Si", 0.8333, 0.5, 0.1685], ["Si", 0.0, 0.8333, 0.1685], ["Si", 0.0, 0.3333, 0.1685], ["C", 1.0, 0.5, 0.1824], ["C", 0.1667, 0.8333, 0.1824], ["C", 0.0, 0.0, 0.1824], ["C", 0.1667, 0.3333, 0.1824], ["C", 0.3333, 0.6667, 0.1824], ["C", 0.3333, 0.1667, 0.1824], ["C", 0.5, 0.5, 0.1824], ["C", 0.6667, 0.8333, 0.1824], ["C", 0.5, 1.0, 0.1824], ["C", 0.6667, 0.3333, 0.1824], ["C", 0.8333, 0.6667, 0.1824], ["C", 0.8333, 0.1667, 0.1824], ["Si", 1.0, 0.5, 0.2246], ["Si", 0.1667, 0.8333, 0.2246], ["Si", 0.0, 0.0, 0.2246], ["Si", 0.1667, 0.3333, 0.2246], ["Si", 0.3333, 0.6667, 0.2246], ["Si", 0.3333, 0.1667, 0.2246], ["Si", 0.5, 0.5, 0.2246], ["Si", 0.6667, 0.8333, 0.2246], ["Si", 0.5, 1.0, 0.2246], ["Si", 0.6667, 0.3333, 0.2246], ["Si", 0.8333, 0.6667, 0.2246], ["Si", 0.8333, 0.1667, 0.2246], ["C", 0.1667, 0.6667, 0.2387], ["C", 0.3333, 0.0, 0.2387], ["C", 0.1667, 0.1667, 0.2387], ["C", 0.3333, 0.5, 0.2387], ["C", 0.5, 0.8333, 0.2387], ["C", 0.5, 0.3333, 0.2387], ["C", 0.6667, 0.6667, 0.2387], ["C", 0.8333, 0.0, 0.2387], ["C", 0.6667, 0.1667, 0.2387], ["C", 0.8333, 0.5, 0.2387], ["C", 0.0, 0.8333, 0.2387], ["C", 0.0, 0.3333, 0.2387], ["H", 0.1667, 0.6667, 0.2625], ["H", 0.3333, 0.0, 0.2625], ["H", 0.1667, 0.1667, 0.2625], ["H", 0.3333, 0.5, 0.2625], ["H", 0.5, 0.8333, 0.2625], ["H", 0.5, 0.3333, 0.2625], ["H", 0.6667, 0.6667, 0.2625], ["H", 0.8333, 0.0, 0.2625], ["H", 0.6667, 0.1667, 0.2625], ["H", 0.8333, 0.5, 0.2625], ["H", 0.0, 0.8333, 0.2625], ["H", 0.0, 0.3333, 0.2625], ["O", 0.1996, 0.3408, 0.9629], ["Al", 0.4227, 0.8297, 0.9412], ["O", 0.4953, 0.2134, 0.699], ["O", 0.1635, 0.5058, 0.6971], ["O", 0.4852, 0.4639, 0.6491], ["O", 0.1112, 0.7352, 0.8114], ["O", 0.4882, 0.7267, 0.8234], ["O", 0.6809, 0.8541, 0.9648], ["O", 0.7915, 0.2028, 0.884], ["O", 0.7467, 0.5194, 0.8114], ["O", 0.5967, 0.9996, 0.8038], ["O", 0.3571, 0.3555, 0.9136], ["Si", 0.8876, 0.3707, 0.8758], ["Al", 0.6673, 0.4964, 0.9484], ["Si", 0.1537, 0.0164, 0.8753], ["O", 0.4527, 0.9221, 0.8515], ["O", 0.2275, 0.9105, 0.8696], ["O", 0.5195, 0.4148, 0.849], ["Al", 0.3052, 0.3367, 0.7416], ["Al", 0.5001, 0.819, 0.7448], ["O", 0.0252, 0.48, 0.7671], ["Al", 0.1693, 0.989, 0.6691], ["O", 0.3133, 0.1641, 0.6475], ["Si", 0.3121, 0.5486, 0.7159], ["O", 0.4859, 0.9814, 0.9635], ["O", 0.8065, 0.6536, 0.9652], ["Al", 0.3455, 0.8326, 0.8853], ["Si", 0.1119, 0.1643, 0.7866], ["Al", 0.6601, 0.5022, 0.6647], ["O", 0.8948, 0.2228, 0.7429], ["Si", 0.7781, 0.1124, 0.7194], ["O", 0.7758, 0.4277, 0.8635], ["Al", 0.1381, 0.8908, 0.79], ["O", 0.2991, 0.4936, 0.751], ["O", 0.2385, 0.6827, 0.859], ["O", 0.5032, 0.0979, 0.753], ["O", 0.7985, 0.2823, 0.7935], ["O", 0.0185, 0.5279, 0.9622], ["O", 0.9655, 0.8922, 0.7313], ["Si", 0.5272, 0.2354, 0.7342], ["O", 0.6565, 0.5196, 0.7024], ["O", 0.1684, 0.8592, 0.6453], ["O", 0.1628, 0.8856, 0.7005], ["O", 0.573, 0.7358, 0.7672], ["Al", 0.072, 0.6334, 0.9302], ["O", 0.999, 0.9447, 0.858], ["O", 0.7301, 0.1926, 0.6963], ["O", 0.5195, 0.9025, 0.9059], ["O", 0.1801, 0.3569, 0.649], ["O", 0.2707, 0.2752, 0.7984], ["Al", 0.0575, 0.8957, 0.9378], ["Al", 0.8242, 0.8405, 0.8454], ["O", 0.1333, 0.1842, 0.7488], ["Al", 0.354, 0.3522, 0.8749], ["O", 0.4272, 0.713, 0.7127], ["O", 0.7826, 0.6642, 0.8623], ["Al", 0.3992, 0.6259, 0.7907], ["Al", 0.8427, 0.5946, 0.8955], ["O", 0.1216, 0.7914, 0.7574], ["O", 0.0185, 0.4906, 0.6469], ["O", 0.4917, 0.4755, 0.9637], ["Si", 0.665, 0.6739, 0.7842], ["Si", 0.9369, 0.3088, 0.7747], ["O", 0.1371, 0.0251, 0.9109], ["Al", 0.1547, 0.6459, 0.7814], ["O", 0.8821, 0.0592, 0.7002], ["Al", 0.715, 0.3785, 0.7875], ["O", 0.9821, 0.7317, 0.9171], ["Al", 0.4951, 0.0774, 0.7919], ["Al", 0.5969, 0.1779, 0.6727], ["O", 0.7705, 0.7829, 0.8091], ["Al", 0.8451, 0.0078, 0.6619], ["Si", 0.8235, 0.9909, 0.9497], ["O", 0.344, 0.7447, 0.7703], ["O", 0.6922, 0.8538, 0.6484], ["Si", 0.7599, 0.5479, 0.7301], ["O", 0.3324, 0.1917, 0.9633], ["O", 0.0621, 0.9992, 0.7931], ["O", 0.8441, 0.1409, 0.9636], ["O", 0.3393, 0.4139, 0.7034], ["O", 0.1481, 0.8445, 0.9635], ["O", 0.8498, 0.1583, 0.6457], ["O", 0.4375, 0.302, 0.749], ["Al", 0.3018, 0.3011, 0.6707], ["O", 0.8134, 0.9815, 0.9146], ["O", 0.661, 0.3399, 0.6488], ["Si", 0.1936, 0.5208, 0.8458], ["O", 0.2651, 0.1752, 0.8622], ["O", 0.7449, 0.63, 0.7588], ["O", 0.5101, 0.0333, 0.6484], ["O", 0.8076, 0.6431, 0.6473], ["O", 0.7, 0.3801, 0.7454], ["O", 0.5097, 0.5257, 0.7951], ["Si", 0.1624, 0.5038, 0.6614], ["Si", 0.5663, 0.893, 0.8314], ["O", 0.3063, 0.6399, 0.6474], ["O", 0.6503, 0.9721, 0.7335], ["O", 0.9976, 0.9921, 0.6478], ["O", 0.9526, 0.4978, 0.9021], ["O", 0.0195, 0.4124, 0.8527], ["O", 0.3162, 0.9799, 0.8058], ["O", 0.22, 0.545, 0.8095], ["O", 0.9681, 0.9752, 0.9623], ["O", 0.706, 0.9246, 0.8549], ["O", 0.1723, 0.139, 0.6915], ["Al", 0.0348, 0.0661, 0.7189], ["O", 0.3649, 0.6791, 0.9643], ["Si", 0.0472, 0.8006, 0.7259], ["Si", 0.3359, 0.3337, 0.9481], ["Al", 0.2626, 0.8438, 0.8354], ["O", 0.9262, 0.6301, 0.7194], ["O", 0.6762, 0.5099, 0.9113], ["O", 0.0073, 0.228, 0.7939], ["Si", 0.6988, 0.504, 0.8456], ["Al", 0.4448, 0.3503, 0.8108], ["O", 0.5391, 0.2583, 0.8018], ["Al", 0.7042, 0.0145, 0.8905], ["O", 0.2563, 0.7493, 0.9191], ["O", 0.6644, 0.3468, 0.9643], ["O", 0.2852, 0.4562, 0.8606]]}, "definitions": "The barrier for holes is the channel's valence edge less the insulator's, and that for electrons is the insulator's conduction edge less the channel's. By our own rule, the glass's valence edge passes over one filled level for every 20 anions, which in oxides usually puts it 0.2 to 0.7 eV under the highest, and with nitrogen can put it further. Its conduction edge passes over up to as many empty levels that are spread over fewer than ten atoms.", "notes_on_the_results": {"known_limit": "Against 12 measured cases on GaN and SiC, ten of this method's conduction edges were within about 0.8 eV, as often high as low. MgO's was about 3 eV too low, and that of an oxide of Al and Ti 1.5 eV too high. So a change in the barrier for electrons between insulators was no better than predicting none. "}, "run_times": ["r²SCAN and HSE06 on the channel's crystal (8 atoms): 8 s on 16 vCPUs (Intel Xeon).", "melt, quench and vibrations of the glass with PET-MAD, 6 runs (116 atoms): 2,317 to 2,415 s each on 4 vCPUs (AMD EPYC).", "r²SCAN relaxation of the glass in the DFT code, 6 runs (116 atoms): 118 to 211 s each on 16 vCPUs (AMD EPYC, Intel Xeon).", "levels of the glass in the DFT code, once with HSE06 and twice with dielectric-dependent PBE0, 6 runs (116 atoms): 167 to 314 s each on 16 vCPUs (AMD EPYC, Intel Xeon).", "melt and quench of the insulator on the channel with PET-MAD, 10 runs (288 atoms): 636 to 1,595 s each on 16 vCPUs (AMD EPYC, Intel Xeon).", "r²SCAN relaxation of the stack in the DFT code, 10 runs (384 atoms): 119 to 288 s each on 16 vCPUs (AMD EPYC, Intel Xeon)."]}